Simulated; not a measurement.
{"formula": "Ba4RhPt", "space_group": "C2/c", "property": "plasma frequency and Fermi velocity", "method": {"name": "r²SCAN+rVV10", "program": "The DFT code and BoltzTraP2 26.3.1", "known_error": "In our tests on 28 metals, its plasma frequencies missed the measured ones by 13% in the median and were mostly too high, most of all in the magnets Fe and FeSn, at 1.7 and 2.6 times the measured."}, "notes": ["BoltzTraP2 interpolated the bands from 2408 irreducible k-points. The sums over the Fermi surface are at 300 K, without spin–orbit coupling. The plasma frequency is Drude's, unscreened. All electrons are taken to have one mean free path λ, which isn't calculated. Correlations that make electrons heavier are left out.", "These are the figures of the magnetic order that is given, and can change much with that order."], "caution": "The crystal's structure or ground state is in some doubt; see the notes after the results.", "structure": {"cell": {"a": 9.064, "b": 17.669, "c": 7.711, "beta": 125.94}, "sites": [["Ba", "8f", 0.2418, 0.184, 0.2496], ["Ba", "8f", 0.2475, 0.0506, 0.7455], ["Rh", "4e", 0, 0.0855, 0.25], ["Pt", "4e", 0, 0.5735, 0.25]], "relaxed_in": "r²SCAN+rVV10", "starting_structure": "a calculated one from the Alexandria database"}, "values": {"plasma_frequency_eV": 1.89, "rms_fermi_velocity_1e5_m_per_s": 3.42, "resistivity_times_mean_free_path_1e-16_ohm_m2": 51.2, "lowest_plasma_frequency_eV": 1.59, "highest_plasma_frequency_eV": 2.1, "resistivity_times_mean_free_path_along_best_axis_1e-16_ohm_m2": 42.8, "resistivity_times_mean_free_path_along_worst_axis_1e-16_ohm_m2": 66.4}, "ground_state": {"method": "r²SCAN+rVV10", "program": "dft", "energy_above_hull_meV_per_atom": 30, "magnetic_order": "antiferromagnetic"}, "notes_on_the_results": {"notes": ["The plasma frequency is 2.10 eV at 2° from the normal to the ab plane, 1.94 at 2° from a and 1.59 along b, with a root mean square of 1.89. On their own k-mesh, these sums have 0.49 states per eV and atom at the Fermi level.", "The resistivity times λ is 42.8 × 10⁻¹⁶ Ω m² normal to the ab plane, 49.5 along a and 66.4 along b, with a harmonic mean of 51.2.", "The remaining notes are on the crystal's structure and ground state.", "Another structure of this formula, one from Alexandria in space group P2_1/c, lies 7 meV per atom below the crystal.", "Each spin is spread over several atoms or lies between them. The spin density's absolute value adds up to 0.92 μB per formula unit, and the moments within atomic spheres, without their signs, to 0.06. The state that counts as parallel spins has a net moment of 0.62 μB per formula unit. DFT often gives a metal weak moments that the real one lacks, so this one's may not be real.", "A further run with spin–orbit coupling ended with markedly other moments than the ground state's, which may or may not be the coupling's doing.", "Another opposed order of its spins, which wasn't relaxed, may lie as low, and would have somewhat different moments and bands."]}, "run_times": {"this_property": ["r²SCAN+rVV10 single point with band energies, 13 runs (12 atoms, 189 k-points, spin-polarised): from 2.3 min (bands at 54 k-points) to 8.3 min (bands at 320 k-points) on 16 vCPUs (Intel Xeon), summing to 81 min.", "BoltzTraP2, band interpolation and Boltzmann transport, 5 runs (12 atoms, 12 bands): from 2 s (130 irreducible k-points) to 34 s (2,408 irreducible k-points) on 16 vCPUs (AMD EPYC), summing to 51 s.", "Together these used 22 vCPU-hours."]}}